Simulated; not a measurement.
{"formula": "Tl6MgI2Br6", "space_group": "Fm-3m", "property": "electric field gradients and quadrupole couplings", "method": {"name": "r²SCAN+rVV10", "program": "dft", "known_error": "In our tests on 74 crystals, 83 quadrupole couplings of various elements lay typically 10% from the measured ones, and within 25% four times in five, though small ones can be far off."}, "notes": ["The gradients are for atoms at rest. Vzz is the tensor's principal value of largest size. A coupling is the size of eQVzz/h, for the isotope's tabulated quadrupole moment Q (Stone, IAEA, INDC(NDS)-0833, 2021).", "Spin–orbit coupling is left out, which can move the gradients at and beside Tl and I. In our tests it moved some heavy elements' by next to nothing, and Bi's in Bi₂Se₃ by over half.", "We haven't compared a gradient at Tl with measurement, so the known error doesn't cover it.", "The remaining notes are on the crystal's structure and ground state.", "Without spin–orbit coupling, the gap in r²SCAN+rVV10 of a halide of Tl or Pb is typically about 10% too narrow.", "With spin–orbit coupling a gap in r²SCAN+rVV10 is usually too narrow, so it needn't be nearer the real one than the gap without."], "caution": "Some of these results are doubtful; see the notes after them.", "structure": {"cell": {"a": 13.315}, "sites": [["Tl", "24d", 0, 0.25, 0.25], ["Mg", "4a", 0, 0, 0], ["I", "8c", 0.25, 0.25, 0.25], ["Br", "24e", 0.2056, 0, 0]], "relaxed_in": "r²SCAN+rVV10", "starting_structure": "a calculated one, made by putting other elements into a structure from the Materials Project or the Crystallography Open Database and relaxing it with the learned potential PET-OMat"}, "values": {"sites": {"Tl": {"Vzz_1e21_V_per_m2": 11.2, "asymmetry": 0.87}, "Mg": {"Vzz_1e21_V_per_m2": 0.0}, "I": {"Vzz_1e21_V_per_m2": 0.0}, "Br": {"Vzz_1e21_V_per_m2": 4.58, "asymmetry": 0.0, "Vzz_axis": "along ⟨100⟩ (towards a neighbouring Mg)", "isotope": "79Br", "quadrupole_coupling_size_MHz": 34.2, "highest_NQR_line_MHz": 17.1}}}, "ground_state": {"method": "r²SCAN+rVV10", "program": "dft", "energy_above_hull_meV_per_atom": 78, "magnetic_order": "none"}, "notes_on_the_results": {"notes": ["Among the atoms of Br, Vzz lies along 3 different directions.", "By Löwdin's projections, Br's p orbital along the axis of Vzz holds 1.86 electrons, and the two across it 1.82 each on average. These counts move charge from anions to cations, so they compare only between sites with like neighbours, and to about 0.03 electron. In our tests an imbalance of under 0.2 electron followed the gradient poorly.", "Where the asymmetry is near 1, Vzz's sign and axis say little."]}, "run_times": {"this_property": ["r²SCAN+rVV10 single point with electric field gradients (15 atoms, 4×4×4 k-mesh): 34 s on 4 vCPUs (Intel Xeon).", "r²SCAN+rVV10 single point (15 atoms, 4×4×4 k-mesh): 39 s on 4 vCPUs (Intel Xeon).", "Together these used 4.9 vCPU-minutes."]}}